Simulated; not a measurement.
{"step": "SiHCl2* → SiHCl* + Cl*", "face": "C49-TiSi₂(021)", "about": "Part of a network of reactions for the thermal atomic layer deposition of TiSi2 on itself. The slab was cut from the crystal at rev-vdW-DF2's lattice (a = 3.537, b = 13.585, c = 3.572 Å), and is 8.6 Å thick, with its lowest 56% of atoms held and Si outermost. In rev-vdW-DF2 it had the lowest surface energy, by only 0.1%, of 34 endings of 9 low-index faces that aren't polar, each in its smallest cell, at chemical potentials midway between those of the film's equilibria with its two neighbouring solids. In rev-vdW-DF2's tests of this slab with Cl, CO and an adatom, a finer k-mesh than the energies' moved an energy of adsorption by up to 0.010 eV (0.7%), a wider cell (where the site was the same) by 0.01 eV (0.8%), and more held layers by 0.04 eV (3.3%), where the percentages are of those energies' mean size. By rev-vdW-DF2's static energies this ending would take up more Si even at the film's Si-poor limit, so a lone fragment here binds to a face that would probably be partly covered. The solid TiSi2 of a cycle's reactions is the usual form, against which this one's static energy is -0.015 eV an atom in rev-vdW-DF2. The film is taken to be this form of the crystal, though it may grow in another, or be amorphous.", "method": "Plane-wave PAW DFT in our DFT code. rev-vdW-DF2 made the structures and vibrations, from starts that learned potentials proposed, and r²SCAN+rVV10, optB88-vdW and RPBE are single points on those structures. optB88-vdW is close kin to rev-vdW-DF2, so their agreement shows little, and RPBE has no dispersion, so it binds large fragments too weakly. A star marks what is adsorbed. Each fragment is alone in its cell on a clean face, where a film that grows is crowded and rough. Energies are electronic, with no zero-point energy unless they say so. The slab is Ti30Si60, with its lowest 50 atoms held, in a cell of 1.36 nm² by 25 Å, with a dipole correction. Its k-mesh is 2×2 shifted for structures and 3×3 for energies, which are extrapolated from a Gaussian smearing of 0.2 eV. Each energy had a search for lower electronic states. rev-vdW-DF2's also tested for a magnet, and the other methods have spin only where it found one. Wavenumbers are with the slab held still, so by the reduced mass the stretch of a bond to one of its atoms is too low, by up to about half where that atom is much the lighter. Reactants and products are each at their lowest found, and apart, from runs that aren't among those timed here. Atoms count as bonded within 1.22 times the sum of their covalent radii plus 0.1 Å, and hollows of different stacking aren't told apart.", "search": "The learned potential PET-MAD began 18 scans and 40 guesses with the bonds half made, and refined the lowest, which it also tried at 24 other places. Another learned potential climbed from 32 copies of the lowest tops. DFT tried 2 of the lowest paths, and a lower one may exist. Moves between sites and conformers are taken to be faster than the step. One calculator jumped between all these structures, which is the likely cause of any warning on its trajectory's energy.", "known_errors": ["Against 15 barriers of small molecules on Ru, Rh, Ir and NiAl, derived from measurements (three are those of functionals that match molecular beams, one of them RPBE), the mean absolute error was 0.41 eV (46% of the mean size) in rev-vdW-DF2, 0.50 (55%) in r²SCAN+rVV10, 0.35 (39%) in optB88-vdW and 0.16 (18%) in RPBE. On average rev-vdW-DF2 put the 7 from the gas 0.56 eV (77%) too low, the 5 splittings on the surface 0.29 eV (31%) too low and the 3 recombinations 0.28 eV (22%) too high. In rev-vdW-DF2, 29 differences between them of over 0.2 eV (0.87 on average) were 58% off, and 86% had the right sign. So rev-vdW-DF2 missed our pass mark (0.2 eV and 25%, with differences under 50% off and 85% right in sign). RPBE met it. Trends between faces are barely tested. No measured case had a halogen, a precursor or a large ligand, or was on Mo or a silicide.", "A random 162 steps were searched again on PET-MAD alone, about three times as hard and from another seed. In rev-vdW-DF2 its top was over 0.1 eV lower (about 14% of a typical barrier) in 24, and that much higher in 11. Only 10 of the lower ones were converged saddles that lead to the products, and those were at most 0.5 eV lower.", "As a test of the program alone, VASP made r²SCAN+rVV10 single points on the same structures for 1099 steps of smaller fragments without spin. Its barriers differed from our DFT code's by a mean 0.004 eV (0.6% of their mean size), and by at most 0.03."], "outcome": "The top is a saddle that was converged on DFT's forces, with a negative curvature along its mode. DFT relaxations from its two sides gave the structures before and after it. Those could stop at 0.05 eV/Å, so either may be a shelf and no true minimum.", "top_above_the_reactants_eV": {"rev-vdW-DF2": 0.58, "r²SCAN+rVV10": 0.66, "optB88-vdW": 0.65, "RPBE": 0.77, "range": "0.19 eV, 29% of their mean size (0.08 eV without RPBE)"}, "reaction_energy_eV": {"rev-vdW-DF2": -0.45, "r²SCAN+rVV10": -0.54, "optB88-vdW": -0.4, "RPBE": -0.38, "range": "0.16 eV, 36% of their mean size (0.14 eV without RPBE)", "signs": "agree"}, "rates": {"about": "By transition-state theory, at kT/h over the highest in free energy of the top and the two sides, with no tunnelling, diffusion or count of equivalent paths. Where two fragments meet, a constant is per site, and is to be multiplied by both coverages. The adsorbate's atoms vibrate harmonically on a rigid slab, with imaginary modes and those under 50 cm⁻¹ raised to that, which understates the entropy of what is loosely bound.", "°C": [200, 300, 400], "forward": {"rev-vdW-DF2_zero_point_change_to_the_top_eV": -0.03, "rev-vdW-DF2_prefactor_over_the_top_at_300_°C_per_s": "2.1e+12", "log10_rate_constant_per_s": {"rev-vdW-DF2": [6.5, 7.5, 8.3], "r²SCAN+rVV10": [5.6, 6.8, 7.6], "optB88-vdW": [5.7, 6.9, 7.7], "RPBE": [4.5, 5.9, 6.8], "range": [2.0, 1.6, 1.5], "range_without_RPBE": [0.9, 0.7, 0.7]}}, "backward": {"rev-vdW-DF2_zero_point_change_to_the_top_eV": -0.02, "rev-vdW-DF2_prefactor_over_the_top_at_300_°C_per_s": "2.7e+12", "log10_rate_constant_per_s": {"rev-vdW-DF2": [1.7, 3.6, 4.9], "r²SCAN+rVV10": [-0.2, 2.0, 3.6], "optB88-vdW": [1.4, 3.3, 4.7], "RPBE": [0.4, 2.5, 4.0], "range": [1.9, 1.6, 1.3], "range_without_RPBE": [1.9, 1.6, 1.3]}}}, "in_rev-vdW-DF2": {"apart": {"SiHCl2*": "Si to 1 Si and 1 Ti; H to 1 Ti", "Cl*": "Cl to 1 Si and 1 Ti", "SiHCl*": "Si to 2 Si"}, "along_the_path": {"before": {"eV_against_the_top_on_the_structures_mesh": -0.04, "parting_Si2–Cl4_Å": 2.33, "bonded": "Si to 2 Si and 1 Ti; H to 1 Ti; Cl to 1 Ti"}, "top": {"eV_against_the_top_on_the_structures_mesh": 0.0, "parting_Si2–Cl4_Å": 2.75, "bonded": "Si to 2 Si and 1 Ti; H to 1 Ti; Cl to 1 Si and 1 Ti"}, "after": {"eV_against_the_top_on_the_structures_mesh": -0.87, "parting_Si2–Cl4_Å": 4.62, "bonded": "Si to 2 Si and 2 Ti; H to 1 Ti; Cl to 1 Si and 1 Ti"}}, "at_the_top": {"bonds_to_the_slab_Å": {"Si2–Si(s)": [2.3, 2.33], "Si2–Ti(s)": [2.69], "H3–Ti(s)": [1.86], "Cl4–Si(s)": [2.5], "Cl4–Ti(s)": [2.71]}, "own_bonds_Å": {"Cl1–Si2": 2.07, "Si2–H3": 1.63}, "bader_charge_e": -0.81, "bader_charges_e": {"Cl1": -0.71, "Si2": 1.14, "H3": -0.61, "Cl4": -0.62}, "work_function_eV": {"clean": 4.95, "with_it": 5.07}, "d_band_centre_of_the_bonded_atoms_when_clean_eV": 1.01, "largest_move_of_a_slab_atom_Å": 0.25, "wavenumbers_cm-1": "33i 63 68 112 141 168 207 333 508 532 1279 1423", "structure_Å": "Cl1 0.00 0.00 3.07; Si2 -0.54 0.15 1.08; H3 0.54 -0.97 0.59; Cl4 -2.29 2.25 1.34; Ti(s) 0.26 -0.95 -1.25; Si(s) 0.26 1.79 -0.33; Si(s) -2.31 -1.06 0.17; Ti(s) -2.50 1.45 -1.23; Si(s) -2.69 4.10 -0.29"}}, "run_times": ["a search for a fragment's poses with the learned potential PET-MAD (94 atoms): 675 s on 16 vCPUs (Intel Xeon).", "a search for a step's saddles with the learned potential PET-MAD (94 atoms): 1,366 s on 16 vCPUs (AMD EPYC).", "rev-vdW-DF2 search for a saddle and its ends in our DFT code, with the learned potential PET-MAD choosing the steps (94 atoms): 612 s on 16 vCPUs (AMD EPYC).", "rev-vdW-DF2 relaxation of a slab in our DFT code (90 atoms): 52 s on 16 vCPUs (Intel Xeon).", "rev-vdW-DF2 single point on a slab in our DFT code, with a search for lower electronic states, 3 runs (90 to 94 atoms): 31 to 812 s each on 16 vCPUs (AMD EPYC, Intel Xeon).", "r²SCAN+rVV10 single point on a slab in our DFT code, with a search for lower electronic states, 2 runs (90 to 94 atoms): 119 to 122 s each on 16 vCPUs (AMD EPYC).", "optB88-vdW single point on a slab in our DFT code, with a search for lower electronic states, 2 runs (90 to 94 atoms): 33 to 90 s each on 16 vCPUs (AMD EPYC, Intel Xeon).", "RPBE single point on a slab in our DFT code, with a search for lower electronic states, 2 runs (90 to 94 atoms): 44 to 63 s each on 16 vCPUs (AMD EPYC).", "searches for saddles and their ends with a learned potential, and not DFT (94 atoms): 21 s on one shared H100.", "rev-vdW-DF2 force constants of an adsorbate by finite differences in our DFT code (94 atoms): 1,214 s on 16 vCPUs (Intel Xeon)."]}